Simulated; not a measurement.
{"formula": "FeAl2SnO6", "space_group": "P1", "property": "dielectric response", "method": {"name": "r²SCAN+U (U = 2.5 eV on Fe) finite displacements for the vibrations and the Born charges, by forces and Berry phases, and HSE06 perturbation theory for the electronic permittivity, at 0 K, in its magnetic order", "program": "dft", "known_error": "In our tests of this method on magnetic insulators in which HSE06 gave a value, most of them with a U, the electronic permittivity was typically 5% from the measured one (12 crystals, whose mean errors reached 10%), and the static one typically 7% (15, many measured at room temperature, whose mean errors reached 21%)."}, "notes": ["Perturbation theory here doesn't take r²SCAN with spin, so the electronic permittivity is HSE06's, on the same structure.", "The indices and the reflectance, at normal incidence, hold well below the gap and above the vibrations, and the polarisability is by Clausius and Mossotti's relation. A single permittivity is a mean over directions, and the single index and the reflectance follow from the mean electronic permittivity. The principal indices are listed lowest first, and the birefringence is their spread.", "Tensors have x along a and y in the plane of a and b, and a Born tensor is that of the atom at its site's listed position, with a row for each direction of the field. An element's sites are numbered in the structure's order.", "The listed frequencies are harmonic, at Γ and transverse, with each degenerate set given once. Stability away from Γ wasn't calculated.", "The static permittivity is for a cell that keeps its shape, so it leaves out any part from a piezoelectric strain.", "The values leave out spin–orbit coupling.", "The remaining notes are on the crystal's structure and ground state.", "In our tests on oxides, the gap in r²SCAN with a U missed measured ones by 0.5 eV on average, and was about as often too wide as too narrow.", "r²SCAN+U can choose the wrong magnetic order, or give one to a crystal that really has none."], "structure": {"cell": {"a": 5.034, "b": 5.062, "c": 5.322, "alpha": 117.78, "beta": 90.49, "gamma": 119.8}, "sites": [["Fe", "1a", 0, 0, 0], ["Al", "1a", 0.2206, 0.4342, 0.6487], ["Al", "1a", 0.7217, 0.4351, 0.1446], ["Sn", "1a", 0.5108, 0.0137, 0.5177], ["O", "1a", 0.0894, 0.529, 0.3589], ["O", "1a", 0.3554, 0.2827, 0.8505], ["O", "1a", 0.4416, 0.2719, 0.3512], ["O", "1a", 0.578, 0.9151, 0.8521], ["O", "1a", 0.8375, 0.9157, 0.3586], ["O", "1a", 0.9405, 0.5031, 0.8501]], "relaxed_in": "r²SCAN+U (U = 2.5 eV on Fe)", "starting_structure": "a calculated one from the Alexandria database"}, "values": {"static_permittivity": 12.0, "electronic_permittivity": 3.69, "ionic_permittivity": 8.29, "refractive_index": 1.92, "principal_refractive_indices": [1.889, 1.926, 1.947], "birefringence": 0.059, "reflectance_below_the_gap": 0.099, "electronic_polarisability_Å3_per_formula_unit": 11.2, "static_permittivity_tensor": [[12.2, 0.1, -0.5], [0.1, 10.6, 0.2], [-0.5, 0.2, 13.1]], "electronic_permittivity_tensor": [[3.79, -0.01, -0.03], [-0.01, 3.71, 0.02], [-0.03, 0.02, 3.57]], "born_charges_e": [{"site": "Fe", "mean": 2.38, "tensor": [[2.64, 0.25, 0.06], [-0.15, 2.24, -0.04], [0.11, -0.01, 2.26]]}, {"site": "Al1", "mean": 3.02, "tensor": [[3.1, 0.19, 0.02], [-0.17, 3.17, -0.05], [0, 0.01, 2.78]]}, {"site": "Al2", "mean": 3.16, "tensor": [[3.17, -0.29, -0.03], [0.29, 3.07, 0.06], [-0.03, 0.01, 3.25]]}, {"site": "Sn", "mean": 4.04, "tensor": [[4.12, -0.19, 0.03], [0.16, 4.05, -0.01], [0.01, -0.01, 3.95]]}, {"site": "O1", "mean": -2.06, "tensor": [[-2.14, 0.1, -0.35], [0, -2.06, -0.06], [-0.46, -0.27, -2.0]]}, {"site": "O2", "mean": -2.1, "tensor": [[-2.27, 0.1, 0.19], [0.08, -1.91, 0.28], [0.01, 0.33, -2.11]]}, {"site": "O3", "mean": -2.12, "tensor": [[-2.19, 0.02, 0.09], [0.04, -2.11, 0.38], [-0.04, 0.49, -2.07]]}, {"site": "O4", "mean": -2.14, "tensor": [[-2.11, 0.01, -0.31], [0.06, -2.27, -0.04], [-0.3, -0.12, -2.03]]}, {"site": "O5", "mean": -2.08, "tensor": [[-2.12, 0, 0.25], [-0.07, -2.09, -0.28], [0.42, -0.25, -2.02]]}, {"site": "O6", "mean": -2.1, "tensor": [[-2.21, -0.2, 0.04], [-0.24, -2.08, -0.24], [0.27, -0.18, -2.02]]}], "infrared_active_frequencies_cm-1": [178, 217, 226, 250, 277, 293, 306, 319, 332, 355, 369, 399, 409, 438, 457, 465, 477, 510, 522, 531, 554, 568, 576, 651, 670, 678, 703], "permittivity_that_each_adds": [0.12, 0.21, 0.02, 1.09, 0.84, 0.29, 0.12, 0.04, 0.04, 0.23, 1.2, 0.5, 0.68, 0.02, 0.23, 0.63, 0.43, 0.37, 0.44, 0.52, 0.03, 0.06, 0.11, 0.02, 0.01, 0.02, 0.0], "other_optical_frequencies_cm-1": [], "highest_polar_longitudinal_frequency_cm-1": 778}, "ground_state": {"method": "r²SCAN+U", "program": "dft", "energy_above_hull_meV_per_atom": 80, "magnetic_order": "antiferromagnetic"}, "notes_on_the_results": {"notes": ["Of the 8.29 that the ions add to the mean permittivity, 1.20 comes from the vibration at 369 cm⁻¹ (kinetic energy 55% Al and 43% O), 1.09 from that at 250 cm⁻¹ (38% O, 26% Sn, 21% Al and 14% Fe) and 0.84 from that at 277 cm⁻¹ (66% O, 14% Sn and 13% Al). The lowest vibration that adds 0.1 or more is at 178 cm⁻¹ (63% Fe, 25% Sn and 10% Al), and adds 0.12. The polar vibrations' mean frequency, weighted by what each adds and taken over inverse squares, is 339 cm⁻¹.", "The lowest optical vibration's kinetic energy is 63% Fe, 25% Sn and 10% Al, and the highest one's 97% O.", "For comparison, the crystal was relaxed again and calculated wholly in PBEsol, with a U of 3.5 eV on Fe. Its volume there is 0.2% larger. Its gap on the k-mesh is then 1.18 eV. That gives a mean electronic permittivity of 4.25 and a static one of 13.6, with the lowest vibration at 172 cm⁻¹. That relaxation, and any run in PBEsol with phonons or Berry phases, count in this record's times, but not in its values."]}, "run_times": {"this_property": ["r²SCAN+U finite-difference Γ-point phonons with their ground state (20 atoms, 96 k-points, spin-polarised): 34 min on 16 vCPUs (Intel Xeon).", "r²SCAN+U single point with Berry-phase polarisation, 61 runs (20 atoms, 108 k-points, spin-polarised): 30 to 76 s each on 16 vCPUs (Intel Xeon), summing to 52 min.", "HSE06 single point (20 atoms, 24 k-points, spin-polarised): 13 min on 16 vCPUs (Intel Xeon).", "HSE06 DFPT permittivity and Born charges with their ground state (20 atoms, 24 k-points, spin-polarised): 45 min on 16 vCPUs (Intel Xeon).", "PBEsol+U single point, 4 runs (20 atoms, spin-polarised): from 15 s (32 k-points, light settings) to 56 s (60 k-points) on 4 vCPUs (Intel Xeon), summing to 2.3 min.", "PBEsol+U search for the lowest filling of the orbitals, 2 runs (20 atoms, 18 k-points, spin-polarised, light settings): 22 to 74 s each on 4 vCPUs (Intel Xeon).", "PBEsol+U relaxation, 2 runs (20 atoms, spin-polarised): 25 s (60 k-points, 8 steps) and 61 s (224 k-points, 2 steps) on 16 vCPUs (Intel Xeon).", "PBEsol+U single point with band energies, 2 runs (20 atoms, 224 k-points, spin-polarised): 36 s (bands at 7 k-points) and 43 s (bands at 132 k-points) on 16 vCPUs (Intel Xeon).", "PBEsol+U DFPT Γ-point phonons, permittivity and Born charges with their ground state (20 atoms, 108 k-points, 144-point k-mesh for the field's response in a reduced basis, spin-polarised): 3.3 h on 16 vCPUs (Intel Xeon).", "Together these used 92 vCPU-hours."]}}